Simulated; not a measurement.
{"formula": "BiMnCl6", "space_group": "C2", "property": "relaxed structure and formation energy", "method": {"name": "r²SCAN+U+rVV10 (U = 1.7 eV on Mn)", "program": "dft", "known_error": "On oxides and halides with a U in our tests, it missed measured formation enthalpies by 0.03 eV per atom and volumes by 2% on average. Its competing phases and elements may have used any of our builds. Put on one zero, their energies agreed within 0.13 meV per atom in nine of ten, but about one magnetic run in fifty ended in another state."}, "notes": ["The values with spin–orbit coupling rest on a further run, with no atom moved and the spins started along c. All the others leave it out. In our tests on four compounds of Pb, formation energies lay 0.12 eV per atom below measured enthalpies on average without the coupling, and 0.03 below with it.", "The hull is built from a list of measured and predicted phases of these elements, in the same method. Most of those were relaxed by a learned potential and then loosely by DFT, which in a few left the potential's cell as it was.", "The energies of the metals with a U, and of O₂, F₂ and Cl₂, each have a shift that is fitted to measured formation enthalpies.", "A label such as Cl1 counts that element's sites, in the structure's order.", "Through its 6 Cl, Bi shares edges with 3 Mn. Through its 6 Cl, Mn shares edges with 3 Bi.", "The formation energy is relative to rhombohedral Bi, Mn's fitted energy and Cl₂'s fitted energy.", "Our list of phases has no other structure of this formula, so none was compared.", "In our tests on five chlorides and bromides, the gap in r²SCAN with a U was up to 1.5 eV too narrow.", "r²SCAN+U+rVV10 can choose the wrong magnetic order, or give one to a crystal that really has none."], "caution": "Some of these results are doubtful; see the notes after them.", "values": {"formation_energy_eV_per_atom": -1.168, "energy_above_hull_meV_per_atom": 31, "band_gap_eV": 0.55, "gap_is_direct": false, "least_direct_gap_eV": 0.66, "density_g_per_cm3": 3.67, "volume_Å3_per_atom": 26.96, "magnetic_order": "ferromagnetic", "kind_of_order_is_decided_in_this_method": false, "net_moment_μB_per_formula_unit": 4.0, "formation_energy_with_spin_orbit_eV_per_atom": -1.114, "band_gap_with_spin_orbit_eV": 0.55, "dimensions_of_bonding": 2, "is_polar": true, "nearest_neighbours_Å": {"Mn–Cl": 2.28, "Bi–Cl": 2.64}, "neighbours": {"Bi": "6 Cl (2 at 2.64, 2 at 2.71 and 2 at 2.82 Å) [BiCl₆ octahedron, angles 76 to 96°]", "Mn": "6 Cl (2 at 2.28, 2 at 2.45 and 2 at 2.50 Å) [MnCl₆ octahedron]", "Cl1": "1 Mn at 2.28 Å and 1 Bi at 2.82 Å (Mn–Cl–Bi 97°)", "Cl2": "1 Mn at 2.50 Å and 1 Bi at 2.64 Å (Mn–Cl–Bi 94°)", "Cl3": "1 Mn at 2.45 Å and 1 Bi at 2.71 Å (Mn–Cl–Bi 95°)"}, "shortest_distances_of_other_pairs_Å": {"Bi–Mn": 3.76}, "lowest_mixture_of_other_formulas": [{"formula": "BiCl3", "space_group": "Cmc2_1", "share_of_atoms": 0.5, "formation_energy_eV_per_atom": -1.146, "structure_is_from": "our own calculations"}, {"formula": "MnCl3", "space_group": "P-1", "share_of_atoms": 0.5, "formation_energy_eV_per_atom": -1.253, "structure_is_by_analogy": true}], "energy_above_that_mixture_meV_per_atom": 31}, "structure": {"cell": {"a": 6.484, "b": 11.581, "c": 6.069, "beta": 108.86}, "sites": [["Bi", "2a", 0, 0, 0], ["Mn", "2a", 0, 0.3246, 0], ["Cl", "4c", 0.2165, 0.3208, 0.77], ["Cl", "4c", 0.2281, 0.1701, 0.2526], ["Cl", "4c", 0.2298, 0.4712, 0.256]], "relaxed_in": "r²SCAN+U+rVV10 (U = 1.7 eV on Mn)", "before_relaxation": {"source": "a calculated one from the Open Quantum Materials Database", "space_group": "C2", "cell": {"a": 6.541, "b": 11.532, "c": 6.277, "beta": 108.68}, "sites": [["Bi", "2a", 0, 0, 0], ["Mn", "2a", 0, 0.3269, 0], ["Cl", "4c", 0.2086, 0.3228, 0.7739], ["Cl", "4c", 0.2269, 0.172, 0.2432], ["Cl", "4c", 0.2292, 0.4721, 0.2464]]}}, "notes_on_the_results": {"notes": ["DFT reaches this structure both by itself and after a learned potential has taken the relaxation's first steps. No distortion of lower symmetry was looked for, except any that an order of spins or orbitals brings, so the crystal may be unstable against one.", "Another state ties with parallel spins, which are shown by convention.", "The strongest bonds, judged by their lengths, form layers, and the shortest contact between those is Cl–Cl at 3.56 Å.", "The magnetic order is undecided, since the lowest states are too close to rank with confidence.", "The gap depends on the order: in r²SCAN+U+rVV10 and on the same k-points, another state, with opposed spins and no net moment, has a gap that is 0.11 eV wider.", "Occupations of the d shells' natural orbitals, out of 1 for each spin, with U = 1.7 eV on Mn: Mn, majority 1.00 × 3, 0.99, 0.61 and minority 0.24, 0.15, 0.06 × 2, 0.04.", "The electrons with a U may settle in several states, and this is the lowest that a search found in this cell.", "The band gap is indirect, from the zone-boundary point k = (0, 1, 0) to a point near k = (0.37, 0, −0.32). Both edges of the gap belong to the majority spin. The least direct gap within one spin lies at a point near k = (0.38, 0, −0.44). Here k is in the reciprocal axes of the conventional cell.", "Spin–orbit coupling changes the gap by at most a third, and on average narrows the direct gaps by under a third of the least one, so the bands are taken not to be inverted by it."]}, "run_times": {"relaxation_and_ground_state": ["The learned potential PET-OMat, first guess at the structure, which DFT may not use (8 atoms): 15 s on 4 vCPUs (Intel Xeon).", "r²SCAN+U+rVV10 single point, 8 runs (8 atoms, spin-polarised): from 7 s (3×3×3 k-mesh, light settings) to 45 s (192 k-points) on 4 vCPUs, summing to 2.1 min.", "r²SCAN+U+rVV10 search for the lowest filling of the orbitals, 3 runs (8 atoms, spin-polarised, light settings): from 11 s to 25 s (both of those: 18 k-points) on 4 vCPUs, summing to 49 s.", "r²SCAN+U+rVV10 relaxation, 4 runs (8 atoms, spin-polarised): from 19 s (36 k-points, 6 steps) to 3.1 min (192 k-points, 2 steps) on 4 vCPUs, summing to 4.7 min.", "r²SCAN+U+rVV10 relaxation (16 atoms, 96 k-points, spin-polarised, 2 steps): 17 s on 16 vCPUs (AMD EPYC).", "r²SCAN+U+rVV10 single point, 6 runs (spin-polarised, light settings): from 9 s (8 atoms, 128 k-points) to 15 s (16 atoms, 64 k-points) on 16 vCPUs (AMD EPYC), summing to 68 s.", "r²SCAN+U+rVV10 single point, 3 runs (8 atoms, 96 k-points, spin-polarised, light settings): 14 to 38 s each on 4 vCPUs, summing to 67 s.", "r²SCAN+U+rVV10 single point with band energies, 4 runs (8 atoms, spin-polarised): from 16 s (60 k-points, bands at 20 k-points) to 2.9 min (192 k-points, bands at 190 k-points) on 4 vCPUs, summing to 4.4 min.", "r²SCAN+U+rVV10+SOC single point with band energies, 2 runs (8 atoms, 60 k-points): 68 s (bands at 20 k-points) and 4.5 min (with a search for the band edges over many further k-points) on 16 vCPUs (AMD EPYC).", "Together these used 2.8 vCPU-hours."]}}